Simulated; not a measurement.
{"formula": "B13C2", "space_group": "R-3m", "property": "thermal expansion", "method": {"name": "the quasi-harmonic approximation to first order (Grüneisen's relation), by finite displacements in r²SCAN", "program": "The DFT code for the forces and stresses, with our own scripts for the phonons and their sums", "known_error": "In our test of r²SCAN on 24 metals, mostly elements, the mean coefficient near 300 K was typically 10% from the measured one, and nine in ten were within 27%, while along an axis r²SCAN and PBEsol differed by up to 7 × 10⁻⁶/K in seven metals, and by 17 in a layered one."}, "notes": ["The phonons are frozen waves at 2 special wavevectors, in supercells of up to 60 atoms, with the crystal pulled and pushed by up to 0.8%.", "The modes and the stiffness are kept as at 0 K, so above 300 K a real crystal's coefficient usually rises further than these do.", "The full quasi-harmonic approximation, which lets the crystal soften as it swells and here, as a simplification, takes each frequency as a straight line in the strain, is no surer than the first order.", "The listed modes are at the volume of 0 K, and their Grüneisen parameters are for pressure from all sides. A single mode's is less sure than a group's, above all at a low frequency.", "In a metal the axes are much less sure than their mean.", "Left out are defects, melting and other changes of phase, and any anharmonicity beyond the modes' shift with strain.", "A mean coefficient is over the directions, and at one temperature unless a range is named. The bulk moduli are Reuss's bound. Those at 0 and 300 K are the static lattice's at those temperatures' volumes, so they have only the softening that comes from swelling. The modes are grouped by frequency, and their Grüneisen parameters are weighted by heat capacity. Those, the thermal pressures and any compliances are at the volume of 0 K with zero-point motion, and the mean coefficient is the thermal pressure over three times the modulus there.", "Wavevectors q are in the reciprocal axes of the conventional cell."], "structure": {"cell": {"a": 5.646, "c": 12.091}, "sites": [["B", "3a", 0, 0, 0], ["B", "18h", 0.1054, 0.8946, 0.3868], ["B", "18h", 0.1616, 0.8384, 0.1418], ["C", "6c", 0, 0, 0.1189]], "relaxed_in": "r²SCAN", "starting_structure": "a calculated one from the Materials Project"}, "values": {"mean_linear_expansion_at_300_K_1e-6_per_K": 2.3, "expansion_by_axis_at_300_K_1e-6_per_K": {"a": 1.2, "b": 1.2, "c": 4.4}, "thermal_pressure_by_axis_at_300_K_MPa_per_K": {"a": 1.1, "b": 1.1, "c": 2.2}, "compliances_at_0_K_per_TPa": {"S11 + S12": 1.64, "S13": -0.26, "S33": 2.27}, "mean_linear_expansion_by_temperature_1e-6_per_K": {"100 K": 0.0, "200 K": 0.8, "300 K": 2.3, "400 K": 3.5, "500 K": 4.4, "700 K": 5.3, "1000 K": 6.0, "1300 K": 6.2}, "mean_linear_expansion_from_300_to_1000_K_1e-6_per_K": 4.8, "fully_quasi_harmonic_expansion_at_300_K_1e-6_per_K": 2.3, "mean_gruneisen_parameter_at_300_K": 0.59, "mean_frequency_by_third_of_the_modes_cm-1": {"lowest": 431, "middle": 681, "highest": 941}, "gruneisen_parameter_by_third_of_the_modes": {"lowest": 0.1, "middle": 1.0, "highest": 1.3}, "part_of_mean_expansion_by_third_of_the_modes_1e-6_per_K": {"lowest": 0.2, "middle": 1.2, "highest": 0.9}, "thermal_pressure_at_300_K_MPa_per_K": 1.5, "zero_point_swelling_percent_of_volume": 1.16, "volume_at_300_K_Å3_per_atom": 7.51, "density_at_300_K_g_per_cm3": 2.43, "static_bulk_modulus_GPa": 229, "bulk_modulus_at_0_K_GPa": 222, "bulk_modulus_at_300_K_GPa": 221, "heat_capacity_at_constant_pressure_at_300_K_J_per_K_mol_atoms": 11.8, "specific_heat_at_300_K_J_per_g_K": 1.07, "electrons_part_of_heat_capacity_J_per_K_mol_atoms": 0.2, "calculated_wavevectors": [{"at": "q = (0, 1/2, 1/4)", "percent_of_zone": 75.0, "modes_as_cm-1_and_gruneisen_parameter": [[241, -0.19], [261, -0.08], [308, -0.45], [360, -0.45], [380, -0.03], [385, -0.56], [424, -0.41], [427, 0.09], [433, 0.48], [529, 0.76], [542, 0.66], [563, 0.67], [563, 0.91], [574, 0.52], [580, 0.63], [591, 1.45], [592, 0.95], [607, 0.65], [644, 0.74], [654, 0.76], [657, 0.72], [659, 0.94], [683, 0.86], [686, 0.86], [702, 0.77], [714, 1.27], [728, 1.15], [731, 1.23], [744, 1.24], [751, 1.34], [767, 1.08], [782, 1.43], [790, 1.52], [800, 1.33], [811, 1.84], [814, 1.29], [844, 1.61], [941, 1.02], [952, 0.91], [994, 1.48], [1008, 1.5], [1012, 1.45], [1019, 0.64], [1027, 1.38], [1554, 0.6]]}, {"at": "q = (0, 0, 3/4)", "percent_of_zone": 25.0, "modes_as_cm-1_and_gruneisen_parameter": [[146, -0.1], [146, -0.1], [262, 0.83], [354, -0.66], [354, -0.66], [394, -0.57], [394, -0.57], [396, -0.39], [405, -0.14], [523, 0.43], [523, 0.43], [545, 0.47], [545, 0.47], [567, 1.09], [567, 1.09], [601, 0.72], [618, 0.77], [618, 0.77], [660, 1.0], [685, 0.81], [685, 0.81], [690, 0.83], [692, 0.68], [719, 1.02], [719, 1.02], [720, 1.21], [739, 1.66], [739, 1.66], [758, 1.08], [758, 1.08], [778, 1.66], [782, 1.57], [782, 1.57], [787, 1.33], [804, 1.19], [804, 1.19], [811, 1.37], [948, 0.86], [971, 1.17], [992, 1.54], [992, 1.54], [1031, 1.36], [1031, 1.36], [1037, 0.64], [1554, 0.6]]}]}, "measured": ["The measured bulk modulus is 239 GPa, at 293 K, by x-ray diffraction under pressure, on a single crystal (Chuvashova et al., arXiv:1703.00939, 2017).", "Measured: bulk modulus 222 GPa (trigonal boron carbide, ordered, single crystal, 293 K, single-crystal XRD in diamond anvil cell).", "Measured: bulk modulus 239 GPa (trigonal boron carbide, ordered, single crystal, 293 K, single-crystal XRD in diamond anvil cell).", "Measured on B6.5C (alloy, R-3m): density 2.44 g/cm³ (X-ray).", "Measured: linear thermal expansion coefficient 4.4 10⁻⁶/K (along c, 293 to 708 K, X-ray diffraction).", "Measured: linear thermal expansion coefficient 4.76 10⁻⁶/K (in the basal plane, 293 to 708 K, X-ray diffraction)."], "ground_state": {"method": "r²SCAN", "program": "dft", "energy_above_hull_meV_per_atom": 0, "magnetic_order": "none"}, "notes_on_the_results": {"notes": ["As a check, a set that samples the zone more coarsely (one special wavevector, in a supercell of 30 atoms) gives a mean coefficient of 2.3 × 10⁻⁶/K and a mean Grüneisen parameter of 0.60. Along an axis the two sets' coefficients differ by up to 0.2 × 10⁻⁶/K. Both sets were chosen by the learned potentials PET-OMAD and PET-MAD, which give 1.4 and −0.6 × 10⁻⁶/K for the mean coefficient, on structures that the potentials relaxed and DFT didn't.", "In the coarser set of wavevectors, the Grüneisen parameters of the groups of modes differ by up to 0.09, and their mean frequencies by up to 2%.", "Modes with a negative Grüneisen parameter cancel 13% of what the rest adds to the mean coefficient. In the coarser set that share is 10%.", "In DFT the crystal has no imaginary mode at the wavevectors that were calculated for these numbers, near the volume that zero-point motion gives it. The electrons are smeared by 0.25 eV, which can hide an instability that comes from states near the Fermi level. The crystal is stable throughout the zone in the learned potentials PET-OMAD, PET-MAD and PET-OMat, on structures that the potentials relaxed and DFT didn't.", "A separate calculation of its harmonic spectrum, by frozen waves, found no imaginary mode at its own wavevectors."]}, "run_times": {"this_property": ["The learned potential PET-OMAD, relaxation, and quasi-harmonic phonons in supercells (15-atom unit cell): 2.4 min on 4 vCPUs (Intel Xeon).", "The learned potential PET-MAD, relaxation, and quasi-harmonic phonons in supercells (15-atom unit cell): 3.0 min on 4 vCPUs (Intel Xeon).", "The learned potential PET-OMat, relaxation, and quasi-harmonic phonons in supercells (15-atom unit cell): 2.4 min on 4 vCPUs (Intel Xeon).", "r²SCAN single point, 20 runs (15 atoms, 7×7×7 k-mesh): 6 to 8 s each on 4 vCPUs (AMD EPYC), summing to 2.3 min.", "r²SCAN single point, 132 runs: from 6 s (30 atoms, 120 k-points) to 38 s (60 atoms, 72 k-points) on 16 vCPUs, summing to 37 min.", "Together these used 11 vCPU-hours."]}}